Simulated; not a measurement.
{"formula": "Ba3CdSi2O8", "space_group": "P-3m1", "property": "refractive index and optical absorption", "method": {"name": "r²SCAN by independent particles, moved to HSE06's gap, without excitons, local fields, phonons or spin–orbit coupling", "program": "dft", "known_error": "In our tests on 54 crystals with direct gaps over 1.2 eV, it missed the refractive index measured below the gap by 3% on average, while Abbe numbers were about a quarter too high, and absorption near the edge was often only half the measured."}, "notes": ["The remaining notes are on the crystal's structure and ground state.", "The gap in r²SCAN is typically 20 to 30% too narrow, by our tests."], "values": {"refractive_index_at_long_wavelengths": 1.8, "electronic_permittivity": 3.24, "refractive_index_at_589_nm": 1.82, "refractive_index_at_589_nm_by_polarisation": {"across c": 1.81, "along c": 1.85}, "birefringence_at_long_wavelengths": 0.044, "birefringence_at_589_nm": 0.047, "abbe_number": 52, "onset_of_direct_absorption_at_1_per_μm_eV": 6.17, "onset_above_band_gap_eV": 0.61, "onset_of_direct_absorption_at_10_per_μm_eV": 6.68, "direct_absorption_at_589_nm_per_μm": 0, "efficiency_of_an_ideal_solar_cell_0.5_μm_thick_by_direct_absorption_percent": 0.0}, "structure": {"cell": {"a": 5.74, "c": 7.381}, "sites": [["Ba", "1a", 0, 0, 0], ["Ba", "2d", "1/3", "2/3", 0.3304], ["Cd", "1b", 0, 0, 0.5], ["Si", "2d", "1/3", "2/3", 0.7777], ["O", "2d", "1/3", "2/3", 0.9947], ["O", "6i", 0.1795, 0.8205, 0.6943]], "relaxed_in": "r²SCAN", "starting_structure": "a calculated one from the Materials Project"}, "ground_state": {"method": "r²SCAN", "program": "dft", "energy_above_hull_meV_per_atom": 7, "magnetic_order": "none"}, "notes_on_the_results": {"notes": ["Every transition is moved up by 0.99 eV, which makes the least direct gap 5.70 eV, as in HSE06. The band gap in HSE06 is 5.56 eV, and without phonons nothing is absorbed between the two.", "The transition across r²SCAN's least direct gap, at Γ, is weak: its Kane energy 2|p|²/m is 0.33 eV, as a mean over polarisations (0.50 across c and 0.00 along c). That is summed over the 2 transitions within about 0.03 eV of the lowest. The first transition at that point whose mean Kane energy is 1 eV or more lies 0.74 eV higher.", "Direct absorption that is under 1 per μm, but can still matter in a thick piece, begins at the least direct gap of 5.70 eV.", "Some polarisation reaches 1 per μm at 5.97 eV, and at 6.27 eV all of them do, a spread of 0.30 eV. By axis, it is first reached at 5.97 eV across c and 6.27 eV along c.", "Up to 13 eV, the mean ε₂, smoothed by 0.1 eV, has peaks of 3.4 at 7.8 eV, 4.1 at 9.3 eV, 3.3 at 11.6 eV and 3.1 at 12.6 eV.", "The onsets share the error of HSE06's gap. In our tests on crystals other than halides to which it gave 4 to 6 eV, HSE06 missed 14 measured band gaps by 0.4 eV on average, nearly always too narrow, and 28 edges of absorption by as much, either way."]}, "run_times": {"this_property": ["HSE06 single point with band energies (14 atoms, 36 k-points, bands at 4 k-points): 15 s on 16 vCPUs (AMD EPYC).", "r²SCAN single point with independent-particle optics (14 atoms, 100 k-points, 113 bands, k·p interpolation between the k-points): 50 s on 4 vCPUs (Intel Xeon).", "r²SCAN single point with independent-particle optics (14 atoms, 100 k-points, 1 k-point for the optics, 43 empty bands): 19 s on 4 vCPUs (Intel Xeon).", "Together these used 8.6 vCPU-minutes."]}}